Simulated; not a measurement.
{"formula": "C2PCl9", "space_group": "R-3m", "property": "Bader charges", "method": {"name": "r²SCAN+rVV10, with Bader's analysis of the density", "program": "our DFT code", "known_error": "In our tests on over 100 crystals, our DFT code's and VASP's mean charges of an element differed by 0.01 e in the median, and by about 0.3 e at most, in perchlorates, where our DFT code's match a calculation with all the electrons."}, "notes": ["Sites are numbered by element in the order of the structure's list, and are given only where an element's atoms differ by 0.05 e or more.", "A Bader charge is not an oxidation state: in a salt it's usually smaller, and in an alloy it also counts how the atoms share the space.", "Our own script averages the atoms' charges, and gives any maximum of the density on a bond between two like atoms of a non-metal or metalloid to those atoms.", "The remaining notes are on the crystal's structure and ground state.", "In a crystal of molecules, the gap in r²SCAN+rVV10 was typically 35 to 45% narrower than by G₀W₀ in our tests."], "structure": {"cell": {"a": 10.293, "c": 17.363}, "sites": [["C", "6c", 0, 0, 0.127], ["C", "6c", 0, 0, 0.3595], ["P", "6c", 0, 0, 0.2429], ["Cl", "18h", 0.0936, 0.9064, 0.6056], ["Cl", "18h", 0.0936, 0.9064, 0.9073], ["Cl", "18h", 0.1147, 0.8853, 0.2432]], "relaxed_in": "r²SCAN+rVV10", "starting_structure": "a calculated one from the Materials Cloud three-dimensional crystals database, as copied in the data set Massive Atomic Diversity"}, "values": {"mean_charges_e": {"C": 0.17, "P": 2.14, "Cl": -0.28}, "charges_of_unlike_sites_e": {"Cl1": -0.15, "Cl2": -0.16, "Cl3": -0.52}, "mean_basin_volumes_Å3": {"C": 6.7, "P": 7.4, "Cl": 27.2}}, "ground_state": {"method": "r²SCAN+rVV10", "program": "our DFT code", "energy_above_hull_meV_per_atom": 136, "magnetic_order": "none"}, "run_times": {"this_property": ["Our DFT code, r²SCAN+rVV10 single point with Bader charges (24 atoms, 80 k-points): 16 s on 16 vCPUs (Intel Xeon)."]}}